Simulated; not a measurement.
{"property": "formation energy and charge levels of a defect in a 2D semiconductor or insulator", "host": "monolayer PtSe₂ (1T)", "formula": "PtSe2", "defect": "an adatom of Mo", "symbol": "Mo_ad", "series": ["Adatoms on monolayer PtSe₂, with what is put in changing", "Monolayers with Mo as an adatom, with the host changing"], "method": "Plane-wave PAW DFT in our DFT code, on a free-standing monolayer that repeats only in its plane, with no symmetry and no vibrations. r²SCAN+rVV10 made 101 rough relaxations in a cell of 36 sites at one k-point, from different sites, remade bonds, random moves and net spins, and from the lowest neutral shapes among 120 relaxations in a learned potential. The search had no starts from the learned potential PET-MAD. In 3,051 other cases its starts gave a neutral form over 0.1 eV (4% of a typical gap) below the other first starts' in 1.0%, and such a form of another defect in 2.4%. That test covered only neutral states. r²SCAN+rVV10 relaxed the lowest few at each charge in the main cell of 75 sites at Γ, and HSE06, which has no dispersion here, relaxed the lowest few of those, and each charge's shape at the next. r²SCAN+rVV10 also tried HSE06's lowest. rev-vdW-DF2 relaxed only r²SCAN+rVV10's lowest, or failing that HSE06's. Each of these three functionals has its own lattice, which is held. Forces were brought under 0.025 eV/Å. The charges from −2 to +2 were tried. The screened hybrid is a single point on HSE06's structure. It is r²SCAN with a share of exact exchange that follows the sheet's calculated screening, from 6% at short range to 100% at long range. Spin–orbit coupling is only in the values that name it, which are single points with any moment along the normal. Each listed charge's lowest state in the main cell was tested by our DFT code's search for lower electronic states. A charged cell is corrected to a lone defect by our own form of the dielectric-slab correction (after Komsa and others, Phys. Rev. X 4, 031044), with r²SCAN+rVV10's static polarisabilities and the far atoms' potentials.", "lab_check_and_known_error": "This kind missed its lab check for levels, sites and ionisation energies, and passed it for the type of doping. The levels were measured by tunnelling in Mo and W dichalcogenides on substrates, while these sheets are free, and are themselves uncertain by 0.1 to 0.35 eV. With spin–orbit shifts added, HSE06's one-electron levels missed 21 measured depths by 0.30 eV on average (14% of the gap, against a mark of 10%), mostly by being shallower, and ordered 87% of clearly different pairs rightly. Its charge transition levels missed 12 by 0.29 eV (15%), the screened hybrid's by 0.27 (14%), and both ordered only 55% rightly. HSE06 had the measured type of doping in 24 of 26 cases, and the site, shape or spin in 10 of 14, some of them measured on thicker crystals, and two hosts' ionisation energies missed by 3% on average. Before doubtful measurements were set aside those were 25 of 29, 10 of 15 and, for three hosts, 6%. No formation energy was checked against a measurement. In r²SCAN+rVV10, and mostly in Mo and W dichalcogenides, a cell about twice as large moved formation energies and levels by 0.02 eV on average (under 1% of the mean energy or gap), though a shallow carrier's can move by 0.2. In that functional VASP repeated 49 formation energies to 0.02 eV on average (0.7% of their mean size), and 99 levels to under 0.01 eV (0.3% of the gap). In 59 cases from across this kind, a search with three times the starts found an HSE06 state that was over 0.1 eV lower (4% of a typical gap) at 10 of 195 charges, by up to 0.85 eV, though at none in a Mo or W dichalcogenide.", "definitions": "A defect counts as named while its guests stay near their sites and no other atom leaves its own by most of a bond. Other defects of the same atoms, such as swaps, weren't searched in full. Charge transition levels are thermodynamic, between the lowest shapes and spins found at each charge, and include the weakly screened energy of charging a sheet in vacuum. Of the band gaps, only the screened hybrid's and G₀W₀'s have that energy too, so a level just beyond another method's edge (a negative depth) can be inside a free sheet's gap. The screened hybrid's depths can be a few tenths of an eV too large, as its gap is mostly wider than G₀W₀'s and lacks spin–orbit coupling. A substrate or a dielectric would narrow the gap, and make donors and acceptors shallower. A carrier spreads over the cell if its mean weight on the outer half of the atoms is over 60% of that on all. A charge that is only such a carrier isn't counted, and a method that doesn't hold a charge has no value for its levels. A defect that is positive at mid-gap acts as a donor, and one that is negative as an acceptor, while a neutral one may still be a deep trap. There two charges are given where a level lies within 0.1 eV, and a neutral defect's spread carrier counts as given up. The screening length is 2π times the in-plane polarisability. One-electron levels are Kohn–Sham eigenvalues above that method's valence band, aligned by the far atoms with no charge correction. They're among the ten bands on either side of the last filled one, less those that spread over the cell. Without spin or spin–orbit coupling each holds two electrons. HSE06's solid reservoirs have r²SCAN+rVV10's cells, which are scaled to its own minimum unless they hold layers, chains or molecules. In a limit that is rich in one of the host's elements, the monolayer sets the other's, and no further compound is considered. A method in which the monolayer is unstable against its elements has no such limits. Heights count from the bent sheet, and nearest atoms are in Å from the defect's middle, with z along the normal. Moments are Hirshfeld's. A small v is a vacancy.", "notes": ["HSE06 suits metals poorly, so its formation energies that rest on metallic Pt are less sure, though the levels don't rest on that. In HSE06, r²SCAN+rVV10 and rev-vdW-DF2 that metal has a cohesion of about 4.9, 6.1 and 5.9 eV an atom.", "In HSE06 and r²SCAN+rVV10 neutral Mo_ad is metastable, since the same atoms are lower as another defect, which is described at the end. No barrier between them was calculated, and no other neutral value is of that form.", "Mo_ad(-1) has another spin within 0.05 eV in HSE06, so its spin is undecided.", "Mo_ad(-1) has opposed moments in HSE06, which favours them, so it may be a broken-symmetry stand-in for the true spin state.", "In HSE06 the level to the charge +2 lies well inside the valence band, and isn't listed.", "At the charge -1, r²SCAN+rVV10's lowest state has its carrier too far from the defect to count, and the one that would count has another shape than HSE06's, so that method's values and those of the runs that start from it are left out.", "In HSE06 the level to the charge -2 lies well inside the conduction band, and isn't listed."], "host_values": {"lattice_constants_Å": {"HSE06": [3.692], "r²SCAN+rVV10": [3.684], "rev-vdW-DF2": [3.719]}, "bonds_in_HSE06_Å": {"Pt–Se": [2.5]}, "band_gap_eV": {"HSE06": 1.98, "screened hybrid": 2.47, "r²SCAN+rVV10": 1.57, "rev-vdW-DF2": 1.3, "r²SCAN+rVV10 with spin–orbit coupling": 1.4, "G₀W₀ from r²SCAN, on HSE06's structure": 2.35}, "valence_band_from_the_vacuum_eV": {"HSE06": -6.13, "screened hybrid": -6.44, "r²SCAN+rVV10": -5.95, "rev-vdW-DF2": -5.86, "r²SCAN+rVV10 with spin–orbit coupling": -5.75}, "static_screening_length_in_r²SCAN+rVV10_Å": 45.9, "formation_energy_eV_per_formula_unit": {"HSE06": -1.55, "r²SCAN+rVV10": -1.06, "rev-vdW-DF2": -0.88}}, "formation_energy_when_neutral_eV": {"caution": "Some of these results are doubtful; see the notes after them.", "from bcc Mo": {"HSE06": 2.79, "r²SCAN+rVV10": 2.77, "rev-vdW-DF2": 2.8}, "notes_on_the_results": {"caution": ["In HSE06 the neutral adatom has moved one of the sheet's atoms 1.4 Å off its site, so this isn't a plain adatom's value. At the charge 0 the same atoms were 0.7 eV lower as another defect, in HSE06, which isn't counted."]}}, "energy_released_as_the_free_neutral_atom_joins_the_sheet_eV": {"HSE06": 2.48, "r²SCAN+rVV10": 3.22, "rev-vdW-DF2": 3.96}, "charge_with_the_Fermi_level_at_mid_gap": {"HSE06": "0", "screened hybrid": "0"}, "charges_stable_within_the_gap": {"HSE06": [1, 0, -1], "screened hybrid": [1, 0, -1]}, "charge_transition_levels": [{"transition": "(+1/0)", "caution": "Some of these results are doubtful; see the notes after them.", "from_the_vacuum_eV": {"HSE06": -5.32, "screened hybrid": -5.33, "r²SCAN+rVV10": -5.29, "rev-vdW-DF2": -5.27, "r²SCAN+rVV10 with spin–orbit coupling": -5.29}, "above_the_valence_band_eV": {"HSE06": 0.81, "screened hybrid": 1.12, "r²SCAN+rVV10": 0.66, "rev-vdW-DF2": 0.59, "r²SCAN+rVV10 with spin–orbit coupling": 0.46}, "below_the_conduction_band_eV": {"HSE06": 1.17, "screened hybrid": 1.36, "r²SCAN+rVV10": 0.91, "rev-vdW-DF2": 0.71, "r²SCAN+rVV10 with spin–orbit coupling": 0.93}, "notes_on_the_results": {"caution": ["In HSE06 the neutral adatom has moved one of the sheet's atoms 1.4 Å off its site, so this isn't a plain adatom's value. At the charge 0 the same atoms were 0.7 eV lower as another defect, in HSE06, which isn't counted."]}}, {"transition": "(0/-1)", "caution": "Some of these results are doubtful; see the notes after them.", "from_the_vacuum_eV": {"HSE06": -4.45, "screened hybrid": -4.46}, "above_the_valence_band_eV": {"HSE06": 1.68, "screened hybrid": 1.98}, "below_the_conduction_band_eV": {"HSE06": 0.3, "screened hybrid": 0.49}, "notes_on_the_results": {"caution": ["In HSE06 the neutral adatom has moved one of the sheet's atoms 1.4 Å off its site, so this isn't a plain adatom's value. At the charge 0 the same atoms were 0.7 eV lower as another defect, in HSE06, which isn't counted. At the charge -1 the same atoms were 0.3 eV lower as another defect, in HSE06, which isn't counted."]}}], "agreement_of_the_methods": "HSE06, r²SCAN+rVV10 and rev-vdW-DF2 agree on the sign of the formation energy from the elements, and span 0.03 eV, or 1% of the largest. HSE06 and screened hybrid agree on its charge at mid-gap. From the vacuum, the 4 functionals' (+1/0) levels span 0.06 eV, or 3% of HSE06's gap. From the vacuum, the 2 functionals' (0/-1) levels span 0.01 eV, or 1% of HSE06's gap.", "states": [{"charge": 1, "method": "HSE06", "net_spin_μB": 1, "structure": "One Se lies 1.33 Å outwards and 0.74 Å sideways from a site of Se, with 1 Mo at 2.26 Å and 1 Pt at 2.75 Å. From it, that site's other neighbours are 2 Pt at 3.89 Å. One Mo lies 0.10 Å outwards and 1.12 Å sideways from a site of Se, with 4 Se at 2.26, 2.69 (×2) and 2.93 Å and 4 Pt at 2.49 (×2), 3.40 and 3.45 Å.", "largest_moments_μB": ["Mo 1.08", "Se -0.06"], "Bader_charges_e": ["Se -0.37", "Mo +1.21"], "one_electron_levels_in_the_gap_eV": {"HSE06": ["0.06: up, filled, 75% on Se, 13% on Pt, 12% on Mo", "1.50: up, empty, 53% on Se, 31% on Pt, 16% on Mo", "1.70: up, empty, 54% on Se, 31% on Pt, 15% on Mo", "1.83: up, empty, 56% on Se, 38% on Pt, 5% on Mo", "0.09: down, filled, 74% on Se, 17% on Pt, 9% on Mo", "1.75: down, empty, 56% on Se, 36% on Pt, 8% on Mo"], "r²SCAN+rVV10 with spin–orbit coupling": ["0.91: empty", "0.98: empty", "1.10 (×2): empty", "1.20: empty", "1.25: empty"]}, "charge_correction_eV": 0.75, "nearest_atoms": ["Se 0.00 -0.87 2.70", "Mo 0.00 1.00 1.43", "Pt 0.00 -2.20 0.29", "Pt -1.97 1.00 -0.09", "Pt 1.97 1.00 -0.09", "Se 1.75 3.04 1.45", "Se -1.76 3.04 1.45", "Se 0.00 2.02 -1.32", "Se -1.79 -1.19 -1.14", "Se 1.79 -1.19 -1.14", "Se 1.92 -3.35 1.44", "Se -1.92 -3.35 1.44", "Pt 0.00 4.15 0.03", "Se -3.73 -0.06 1.28", "Se 3.73 -0.06 1.28"]}, {"charge": 0, "method": "HSE06", "net_spin_μB": 2, "structure": "One Se lies 1.12 Å outwards and 0.81 Å sideways from a site of Se, with 1 Mo at 2.30 Å and 1 Pt at 2.56 Å. From it, that site's other neighbours are 2 Pt at 3.75 Å. One Mo lies 0.20 Å outwards and 1.28 Å sideways from a site of Se, with 4 Se at 2.30, 2.71 (×2) and 2.96 Å and 3 Pt at 2.51 (×2) and 3.37 Å.", "largest_moments_μB": ["Mo 1.80", "Se 0.12", "Se -0.12", "Pt 0.08", "Se -0.05", "Se -0.05"], "Bader_charges_e": ["Se -0.39", "Mo +1.14"], "one_electron_levels_in_the_gap_eV": {"HSE06": ["0.25: up, filled, 67% on Se, 18% on Mo, 15% on Pt", "0.69: up, filled, 54% on Se, 26% on Mo, 20% on Pt", "1.78: up, empty, 55% on Se, 31% on Pt, 14% on Mo", "0.21: down, filled, 71% on Se, 20% on Pt, 9% on Mo", "0.33: down, filled, 72% on Se, 22% on Pt, 6% on Mo"], "r²SCAN+rVV10 with spin–orbit coupling": ["0.01: filled", "0.09: filled", "0.16: filled", "0.22: filled", "0.67: filled", "1.18 (×2): empty"]}, "nearest_atoms": ["Se 0.00 -0.97 2.54", "Mo 0.00 1.12 1.58", "Pt 0.00 -2.33 0.37", "Pt -1.95 0.99 0.00", "Pt 1.95 0.99 0.00", "Se 1.85 3.10 1.43", "Se -1.85 3.10 1.43", "Se 0.00 1.98 -1.25", "Se -1.76 -1.21 -1.03", "Se 1.76 -1.21 -1.03", "Se 1.93 -3.45 1.47", "Se -1.93 -3.45 1.47", "Pt 0.00 4.13 0.07", "Se 3.72 -0.09 1.34", "Se -3.72 -0.09 1.34"]}, {"charge": -1, "method": "HSE06", "net_spin_μB": 1, "structure": "One Se lies 1.40 Å outwards and 0.86 Å sideways from a site of Se, with 1 Mo at 2.28 Å and 1 Pt at 2.74 Å. From it, that site's other neighbours are 2 Pt at 3.99 Å. One Mo lies 0.16 Å outwards and 1.03 Å sideways from a site of Se, with 4 Se at 2.28, 2.55 (×2) and 2.97 Å and 4 Pt at 2.52 (×2), 3.34 and 3.47 Å. Of the host's atoms, these have drawn apart: Pt–Se from 2.50 to 3.03 Å and Pt–Se from 2.50 to 3.07 Å. The sheet bends by 0.2 Å across the cell.", "largest_moments_μB": ["Mo 1.02", "Pt -0.36", "Pt 0.35", "Se -0.34", "Se 0.33", "Se -0.07", "Se -0.05"], "Bader_charges_e": ["Se -0.49", "Mo +1.21"], "one_electron_levels_in_the_gap_eV": {"HSE06": ["0.12: up, filled, 63% on Se, 23% on Mo, 14% on Pt", "1.85: up, empty, 56% on Se, 38% on Pt, 6% on Mo", "0.12: down, filled, 68% on Se, 23% on Pt, 10% on Mo", "0.18: down, filled, 69% on Se, 22% on Pt, 8% on Mo", "1.76: down, empty, 57% on Se, 37% on Pt, 6% on Mo"]}, "charge_correction_eV": 0.72, "nearest_atoms": ["Se 0.01 -0.94 2.89", "Mo -0.01 0.94 1.61", "Pt -0.01 -2.20 0.45", "Pt -1.99 1.04 0.05", "Pt 1.97 1.04 0.04", "Se -1.64 2.90 1.71", "Se 1.64 2.90 1.68", "Se -0.01 2.02 -1.15", "Se -1.77 -1.16 -0.99", "Se 1.75 -1.17 -1.00", "Se 1.94 -3.33 1.55", "Se -1.96 -3.33 1.55", "Pt -0.01 4.12 0.22", "Se -3.80 -0.02 1.35", "Se 3.78 -0.02 1.35"], "next_states_found": [{"higher_by_eV": {"HSE06": 0.03}, "net_spin_μB": 3, "structure": "One Se lies 1.40 Å outwards and 0.86 Å sideways from a site of Se, with 1 Mo at 2.28 Å and 1 Pt at 2.73 Å. From it, that site's other neighbours are 2 Pt at 3.99 Å. One Mo lies 0.16 Å outwards and 1.03 Å sideways from a site of Se, with 4 Se at 2.28, 2.56 (×2) and 2.98 Å and 3 Pt at 2.52 (×2) and 3.35 Å. Of the host's atoms, these have drawn apart: Pt–Se from 2.50 to 3.02 Å (×2). The sheet bends by 0.2 Å across the cell."}, {"higher_by_eV": {"HSE06": 0.1}, "net_spin_μB": 3, "structure": "One Se lies 1.23 Å outwards and 0.87 Å sideways from a site of Se, with 1 Mo at 2.30 Å and 1 Pt at 2.61 Å. From it, that site's other neighbours are 2 Pt at 3.84 and 3.86 Å. One Mo lies 0.24 Å outwards and 1.19 Å sideways from a site of Se, with 4 Se at 2.30, 2.55, 2.78 and 2.98 Å and 3 Pt at 2.50, 2.55 and 3.42 Å. Of the host's atoms, these have drawn apart: Pt–Se from 2.50 to 3.00 Å. The sheet bends by 0.2 Å across the cell."}]}], "lowest_neutral_shapes_of_the_search": [{"method": "r²SCAN+rVV10, roughly, in the small cell", "above_the_lowest_eV": 0.0, "net_spin_μB": 2, "structure": "One Se lies 1.15 Å outwards and 0.79 Å sideways from a site of Se, with 1 Mo at 2.29 Å and 1 Pt at 2.62 Å. From it, that site's other neighbours are 2 Pt at 3.79 Å. One Mo lies 0.15 Å outwards and 1.25 Å sideways from a site of Se, with 4 Se at 2.29, 2.70 (×2) and 2.97 Å and 3 Pt at 2.50 (×2) and 3.35 Å."}, {"method": "r²SCAN+rVV10, roughly, in the small cell", "above_the_lowest_eV": 1.04, "net_spin_μB": 4, "structure": "One Mo lies 1.09 Å beyond the sheet's outer plane of atoms, with 3 Se at 2.41 and 2.67 (×2) Å and 1 Pt at 2.58 Å. Of the host's atoms, these have drawn apart: Pt–Se from 2.51 to 3.56 Å."}, {"method": "r²SCAN+rVV10, roughly, in the small cell", "above_the_lowest_eV": 1.45, "net_spin_μB": 6, "structure": "One Mo lies 1.58 Å beyond the sheet's outer plane of atoms, in line with a site of Pt along the normal, with 3 Se at 2.62 Å and 1 Pt at 2.93 Å."}, {"method": "r²SCAN+rVV10, roughly, in the small cell", "above_the_lowest_eV": 1.5, "net_spin_μB": 6, "structure": "One Mo lies 1.57 Å beyond the sheet's outer plane of atoms, in line with a site of Se on the sheet's far side along the normal, with 3 Se at 2.58 and 2.61 (×2) Å."}], "the_same_neutral_atoms_as_another_defect": {"lower_by_eV": {"HSE06": 0.73, "r²SCAN+rVV10": 0.65}, "method": "HSE06", "net_spin_μB": 2, "structure": "One Pt lies 1.92 Å along the normal and 0.80 Å sideways from a site of Pt, with 2 Se at 2.35 and 2.39 Å and 1 Mo at 2.52 Å. From it, that site's other neighbours are 4 Se at 3.09, 3.37, 4.08 and 4.70 Å. One Mo lies 0.23 Å along the normal and 0.54 Å sideways from a site of Pt, with 5 Se at 2.42, 2.49, 2.51, 2.62 and 3.06 Å and 3 Pt at 2.52, 3.12 and 3.36 Å. The sheet bends by 0.2 Å across the cell."}, "run_times": ["r²SCAN+rVV10 single point in our DFT code (36 atoms): 16 s on 4 vCPUs (AMD EPYC).", "r²SCAN+rVV10 rough relaxations of the search, up to eight in turn, in our DFT code, 19 runs (37 atoms): 69 to 3,552 s each on 4 vCPUs (AMD EPYC 9755).", "relaxations with a learned potential, and not DFT (37 atoms): 3 s on one shared H100.", "r²SCAN+rVV10 single point in our DFT code, 7 runs (75 to 76 atoms): 33 to 165 s each on 16 vCPUs (AMD EPYC, AMD EPYC 9755).", "r²SCAN+rVV10 relaxation in our DFT code, 15 runs (76 atoms): 139 to 520 s each on 16 vCPUs (AMD EPYC 9755, Intel Xeon 6975P-C).", "HSE06 single point in our DFT code (75 atoms): 15 s on one H200.", "HSE06 relaxation in our DFT code, 19 runs (76 atoms): 13 to 37 s each on one H100.", "r²SCAN+rVV10 search for a lower electronic state in our DFT code, 6 runs (76 atoms): 304 to 699 s each on 16 vCPUs (AMD EPYC 9755, Intel Xeon 6975P-C).", "HSE06 search for a lower electronic state in our DFT code, 7 runs (76 atoms): 26 to 61 s each on one H100.", "screened hybrid single point in our DFT code (75 atoms): 23 s on one H200.", "screened hybrid single point with a search for a lower electronic state in our DFT code, 5 runs (76 atoms): 43 to 95 s each on one H100.", "rev-vdW-DF2 single point in our DFT code (75 atoms): 21 s on 16 vCPUs (AMD EPYC).", "rev-vdW-DF2 relaxation with a search for a lower electronic state in our DFT code, 5 runs (76 atoms): 99 to 239 s each on 16 vCPUs (AMD EPYC 9755).", "r²SCAN+rVV10 spin–orbit single point in our DFT code (75 atoms): 12 s on one H100.", "r²SCAN+rVV10 spin–orbit single point with a search for a lower electronic state in our DFT code, 5 runs (76 atoms): 20 to 50 s each on one H100."]}